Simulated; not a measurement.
{"formula": "DyVO4", "space_group": "I4_1/amd", "property": "the elastic constants, and the bulk, shear and Young's moduli, in a hybrid", "method": {"name": "small strains in a hybrid, starting from the crystal as relaxed in B3LYP", "program": "dft", "run_in": "B3LYP", "as_run": ["The DFT code strained the relaxed crystal in B3LYP. Its stresses are corrected for a coarse k-mesh by runs of r²SCAN."], "in_general": "The crystal is strained slightly along each independent direction, in the hybrid that relaxed it and its own magnetic order. Each cell's atoms are relaxed on a coarse k-mesh, and r²SCAN's change of stress on a fine one corrects for that, except in a magnetic or correlated insulator, or where a strain nearly closes r²SCAN's gap. The moduli are Hill's means at 0 K. The DFT code relaxes the crystal and each strained cell's atoms, and gives the stresses. Our own scripts combine them and fit the constants.", "caveats": ["Our PAW files hold the 4f electrons of Dy in the core, as those of a trivalent ion, so its 4f moments and levels are left out unless a method treats that shell by name."]}, "notes": ["The DFT code strained the relaxed crystal in B3LYP. Its stresses are corrected for a coarse k-mesh by runs of r²SCAN."], "caution": "Some of these results are doubtful; see the notes after them.", "structure": {"origin_choice": 2, "cell": {"a": 7.182, "c": 6.318}, "sites": [["Dy", "4a", 0, 0.75, 0.125], ["V", "4b", 0, 0.25, 0.375], ["O", "16h", 0, 0.0672, 0.2025]], "relaxed_in": "B3LYP", "starting_structure": "a measured one from the Crystallography Open Database"}, "values": {"bulk_modulus_in_GPa": 134, "shear_modulus_in_GPa": 54, "Young's_modulus_in_GPa": 142}, "notes_on_the_results": {"notes": ["Elastic constants in GPa (atoms relaxed under strains of about 1%, x along a and y in the plane of a and b): C₁₁ = 242, C₁₂ = 43.9, C₁₃ = 86.0, C₃₃ = 314, C₄₄ = 49.3, C₆₆ = 20.3.", "A polycrystal, by Hill's mean: bulk modulus 134 GPa, shear modulus 53.8 GPa, Young's modulus 142 GPa, Poisson's ratio 0.32. The crystal is so anisotropic that the mean is only a rough guide, since Reuss's and Voigt's bounds put the shear modulus between 45.1 and 62.6 GPa.", "Held at the hybrid's lattice and not its own, and with its atoms relaxed, r²SCAN gives a bulk modulus of 128 GPa and a shear modulus of 53.0 GPa."]}, "run_times": {"this_calculation": ["r²SCAN relaxation in a fixed cell for the elastic constants (12 atoms, 5×5×5 k-mesh, 4 steps): 18 s on 4 vCPUs (AMD EPYC).", "r²SCAN relaxation in a fixed cell for the elastic constants, 4 runs (12 atoms, 5×5×5 k-mesh): from 6 s (4 steps) to 29 s (6 steps) on 16 vCPUs, summing to 55 s.", "B3LYP relaxation in a fixed cell for the elastic constants, 4 runs (12 atoms, 3×3×3 k-mesh): from 30 s to 46 s (both of those: 3 steps) on 16 vCPUs, summing to 2.6 min.", "r²SCAN single point for the elastic constants, 8 runs (12 atoms): from 4 s (3×3×3 k-mesh) to 14 s (5×5×5 k-mesh) on 4 vCPUs, summing to 61 s.", "Together these used 62 vCPU-minutes."]}}